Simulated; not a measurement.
{"step": "Hf(CH3O)(MeCp)2(CH3)* + H* → Hf(CH3O)(MeCp)2* + CH4*", "abbreviations": {"MeCp": "methylcyclopentadienyl, C6H7"}, "face": "HfSi(210)", "about": "Part of a network of reactions for the thermal atomic layer deposition of HfSi on itself. The slab was cut from the crystal at rev-vdW-DF2's lattice (a = 6.878, b = 3.778, c = 5.234 Å), and is 6.0 Å thick, with its lowest 42% of atoms held and Si outermost. In rev-vdW-DF2 it had the lowest surface energy of 39 endings of 9 low-index faces that aren't polar, each in its smallest cell, at chemical potentials midway between those of the film's equilibria with its two neighbouring solids. In rev-vdW-DF2's tests of this slab with Cl, CO and an adatom, a finer k-mesh than the energies' moved an energy of adsorption by up to 0.004 eV (0.2%), a wider cell (where the site was the same) by 0.009 eV (0.5%), and more held layers by 0.07 eV (4.1%), where the percentages are of those energies' mean size.", "method": "Plane-wave PAW DFT in our DFT code. rev-vdW-DF2 made the structures and vibrations, from starts that learned potentials proposed, and r²SCAN+rVV10, optB88-vdW and RPBE are single points on those structures. optB88-vdW is close kin to rev-vdW-DF2, so their agreement shows little, and RPBE has no dispersion, so it binds large fragments too weakly. A star marks what is adsorbed. Each fragment is alone in its cell on a clean face, where a film that grows is crowded and rough. Energies are electronic, with no zero-point energy unless they say so. The slab is Hf48Si48, with its lowest 40 atoms held, in a cell of 2.14 nm² by 25 Å, with a dipole correction. Its k-mesh is 2×2 shifted for structures and 2×2 shifted for energies, which are extrapolated from a Gaussian smearing of 0.2 eV. Each energy had a search for lower electronic states. rev-vdW-DF2's also tested for a magnet, and the other methods have spin only where it found one. Wavenumbers are with the slab held still, so by the reduced mass the stretch of a bond to one of its atoms is too low, by up to about half where that atom is much the lighter. Reactants and products are each at their lowest found, and apart, from runs that aren't among those timed here. For a metal complex that any cycle doses, a whole silane, H2, O2, O3 and N2O, that is only among the forms in which it lands from the gas. Atoms count as bonded within 1.22 times the sum of their covalent radii plus 0.1 Å, and hollows of different stacking aren't told apart.", "search": "The learned potential PET-MAD began 18 scans and 40 guesses with the bonds half made, and refined the lowest, which it also tried at 24 other places. Another learned potential climbed from 32 copies of the lowest tops. DFT tried 4 of the lowest paths, and a lower one may exist. Moves between sites and conformers are taken to be faster than the step. One calculator jumped between all these structures, which is the likely cause of any warning on its trajectory's energy.", "known_errors": ["Against 15 barriers of small molecules on Ru, Rh, Ir and NiAl, derived from measurements (three are those of functionals that match molecular beams, one of them RPBE), the mean absolute error was 0.41 eV (46% of the mean size) in rev-vdW-DF2, 0.50 (55%) in r²SCAN+rVV10, 0.35 (39%) in optB88-vdW and 0.16 (18%) in RPBE. On average rev-vdW-DF2 put the 7 from the gas 0.56 eV (77%) too low, the 5 splittings on the surface 0.29 eV (31%) too low and the 3 recombinations 0.28 eV (22%) too high. In rev-vdW-DF2, 29 differences between them of over 0.2 eV (0.87 on average) were 58% off, and 86% had the right sign. So rev-vdW-DF2 missed our pass mark (0.2 eV and 25%, with differences under 50% off and 85% right in sign). RPBE met it. Trends between faces are barely tested. No measured case had a halogen, a precursor or a large ligand, or was on Mo or a silicide.", "In all 26 whole reactions that were checked against tabulated enthalpies (of metal halides, carbonyls and RuO₄), all four methods put the way from the gaseous precursor to the film too far uphill, by a mean 1.6 to 1.9 eV a molecule (47% to 57% of the mean size). Their spread doesn't show this error, and how it's shared among the steps is unknown.", "A random 162 steps were searched again on PET-MAD alone, about three times as hard and from another seed. In rev-vdW-DF2 its top was over 0.1 eV lower (about 14% of a typical barrier) in 24, and that much higher in 11. Only 10 of the lower ones were converged saddles that lead to the products, and those were at most 0.5 eV lower.", "As a test of the program alone, VASP made r²SCAN+rVV10 single points on the same structures for 1099 steps of smaller fragments without spin. Its barriers differed from our DFT code's by a mean 0.004 eV (0.6% of their mean size), and by at most 0.03."], "outcome": "The top is a saddle that was converged on DFT's forces, with a negative curvature along its mode. DFT relaxations from its two sides gave the structures before and after it. Those could stop at 0.05 eV/Å, so either may be a shelf and no true minimum.", "top_above_the_reactants_eV": {"rev-vdW-DF2": 1.81, "r²SCAN+rVV10": 1.9, "optB88-vdW": 1.87, "RPBE": 1.44, "range": "0.46 eV, 26% of their mean size (0.09 eV without RPBE)"}, "reaction_energy_eV": {"rev-vdW-DF2": -0.84, "r²SCAN+rVV10": -0.87, "optB88-vdW": -0.8, "RPBE": -0.96, "range": "0.16 eV, 18% of their mean size (0.07 eV without RPBE)", "signs": "agree"}, "rates": {"about": "By transition-state theory, at kT/h over the highest in free energy of the top and the two sides, with no tunnelling, diffusion or count of equivalent paths. Where two fragments meet, a constant is per site, and is to be multiplied by both coverages. The adsorbate's atoms vibrate harmonically on a rigid slab, with imaginary modes and those under 50 cm⁻¹ raised to that, which understates the entropy of what is loosely bound.", "°C": [200, 300, 400], "forward": {"rev-vdW-DF2_zero_point_change_to_the_top_eV": -0.08, "rev-vdW-DF2_prefactor_over_the_top_at_300_°C_per_s": "1.0e+14", "log10_rate_constant_per_s": {"rev-vdW-DF2": [-4.6, -1.2, 1.1], "r²SCAN+rVV10": [-5.5, -2.0, 0.4], "optB88-vdW": [-5.2, -1.7, 0.7], "RPBE": [-0.7, 2.0, 3.9], "range": [4.8, 4.0, 3.5], "range_without_RPBE": [0.9, 0.8, 0.7]}}, "backward": {"rev-vdW-DF2_zero_point_change_to_the_top_eV": -0.14, "rev-vdW-DF2_prefactor_over_the_top_at_300_°C_per_s": "1.4e+12", "log10_rate_constant_per_s": {"rev-vdW-DF2": [-14.6, -9.9, -6.6], "r²SCAN+rVV10": [-15.9, -11.0, -7.5], "optB88-vdW": [-14.8, -10.1, -6.7], "RPBE": [-11.9, -7.7, -4.8], "range": [4.0, 3.3, 2.7], "range_without_RPBE": [1.3, 1.1, 0.9]}}}, "in_rev-vdW-DF2": {"apart": {"Hf(CH3O)(MeCp)2(CH3)*": "Hf to 1 Hf and 1 Si; C to 1 Hf; H to 1 Hf (×2); O to 1 Hf", "H*": "H to 2 Hf", "Hf(CH3O)(MeCp)2*": "Hf to 1 Hf and 1 Si; O to 1 Hf", "CH4*": "no bond to the slab"}, "along_the_path": {"before": {"eV_against_the_top_on_the_structures_mesh": -1.26, "parting_Hf1–C2_Å": 2.24, "forming_C2–H37_Å": 2.85, "bonded": "O to 1 Hf; H to 2 Hf and 1 Si"}, "top": {"eV_against_the_top_on_the_structures_mesh": 0.0, "parting_Hf1–C2_Å": 2.46, "forming_C2–H37_Å": 1.43, "bonded": "O to 1 Hf; H to 1 Hf"}, "after": {"eV_against_the_top_on_the_structures_mesh": -2.38, "parting_Hf1–C2_Å": 5.16, "forming_C2–H37_Å": 1.1, "bonded": "Hf to 1 Hf and 1 Si; O to 1 Hf"}}, "at_the_top": {"bonds_to_the_slab_Å": {"O36–Hf(s)": [2.25], "H37–Hf(s)": [2.18]}, "own_bonds_Å": {"Hf1–C2": 2.46, "Hf1–H3": 2.34, "Hf1–C10": 2.57, "C6–C10": 1.49, "Hf1–C11": 2.46, "C10–C11": 1.43, "Hf1–C13": 2.47, "C11–C13": 1.43, "Hf1–C15": 2.49, "C13–C15": 1.41, "Hf1–C17": 2.54, "C10–C17": 1.42, "C15–C17": 1.43, "Hf1–C23": 2.5, "C19–C23": 1.5, "Hf1–C24": 2.49, "C23–C24": 1.43, "Hf1–C26": 2.5, "C24–C26": 1.42, "Hf1–C28": 2.54, "C26–C28": 1.42, "Hf1–C30": 2.53, "C23–C30": 1.43, "C28–C30": 1.41, "Hf1–O36": 2.12, "C32–O36": 1.45}, "bader_charge_e": -0.12, "bader_charges_e": {"Hf1": 2.05, "C2": -0.4, "C6": 0.03, "C10": -0.09, "C11": -0.2, "C13": -0.16, "C15": -0.16, "C17": -0.16, "C19": 0.04, "C23": -0.15, "C24": -0.16, "C26": -0.16, "C28": -0.15, "C30": -0.14, "C32": 0.43, "O36": -1.2}, "work_function_eV": {"clean": 4.4, "with_it": 3.23}, "d_band_centre_of_the_bonded_atoms_when_clean_eV": 1.42, "largest_move_of_a_slab_atom_Å": 0.22, "wavenumbers_cm-1": "1181i 30 34 39 42 49 63 70 101 139 146 150 154 171 183 199 204 209 229 238 251 260 278 286 292 304 323 326 328 339 354 418 464 587 599 602 605 626 628 723 780 788 800 823 834 838 839 862 886 908 925 929 940 947 963 966 1011 1012 1017 1030 1038 1039 1051 1063 1111 1127 1141 1217 1220 1227 1234 1241 1288 1323 1343 1346 1355 1367 1377 1387 1389 1403 1410 1413 1418 1434 1436 1443 1455 1475 1481 2854 2880 2906 2938 2951 2976 2984 2992 3018 3019 3022 3093 3095 3110 3122 3123 3133 3137 3153 3173", "structure_Å": "Hf1 0.00 0.00 3.63; C2 -0.71 1.82 2.15; H3 -1.26 0.91 1.89; H4 -1.16 2.56 2.81; H5 0.35 1.95 1.86; C6 3.51 -0.89 3.24; H7 3.26 -0.96 2.17; H8 4.52 -0.47 3.30; H9 3.54 -1.91 3.66; C10 2.55 -0.01 3.97; C11 1.88 -0.31 5.20; H12 1.99 -1.23 5.77; C13 1.18 0.87 5.62; H14 0.65 0.99 6.56; C15 1.34 1.85 4.62; H16 0.94 2.86 4.64; C17 2.18 1.30 3.61; H18 2.50 1.81 2.70; C19 -0.77 -2.71 5.85; H20 -0.03 -2.37 6.59; H21 -1.58 -3.21 6.41; H22 -0.30 -3.47 5.21; C23 -1.33 -1.57 5.06; C24 -1.59 -0.25 5.54; H25 -1.33 0.11 6.53; C26 -2.28 0.48 4.54; H27 -2.64 1.50 4.62; C28 -2.50 -0.40 3.44; H29 -3.02 -0.17 2.51; C30 -1.91 -1.65 3.76; H31 -1.91 -2.52 3.10; C32 0.88 -2.59 2.51; H33 0.06 -3.28 2.25; H34 1.02 -2.58 3.61; H35 1.80 -2.95 2.04; O36 0.57 -1.26 2.03; H37 -1.25 2.37 0.94; Hf(s) 0.52 -1.05 -0.21; Hf(s) 0.03 2.27 -0.82"}}, "notes": ["Whatever has over nine atoms other than H is in a wider cell than the rest. Each energy is taken against its own cell's clean slab."], "run_times": ["a search for a fragment's poses with the learned potential PET-MAD (132 atoms): 1,564 s on 16 vCPUs (AMD EPYC).", "a search for a step's saddles with the learned potential PET-MAD (133 atoms): 3,681 s on 16 vCPUs (AMD EPYC).", "rev-vdW-DF2 search for a saddle and its ends in our DFT code, with the learned potential PET-MAD choosing the steps, 2 runs (133 atoms): 3,634 to 5,780 s each on 16 vCPUs (AMD EPYC, Intel Xeon).", "rev-vdW-DF2 relaxation of a slab in our DFT code (96 atoms): 89 s on 16 vCPUs (AMD EPYC).", "rev-vdW-DF2 single point on a slab in our DFT code, with a search for lower electronic states, 3 runs (96 to 133 atoms): 130 to 391 s each on 16 vCPUs (AMD EPYC, Intel Xeon).", "r²SCAN+rVV10 single point on a slab in our DFT code, with a search for lower electronic states, 2 runs (96 to 133 atoms): 327 to 482 s each on 16 vCPUs (Intel Xeon).", "optB88-vdW single point on a slab in our DFT code, with a search for lower electronic states, 2 runs (96 to 133 atoms): 138 to 183 s each on 16 vCPUs (Intel Xeon).", "RPBE single point on a slab in our DFT code, with a search for lower electronic states, 2 runs (96 to 133 atoms): 66 to 95 s each on 16 vCPUs (AMD EPYC, Intel Xeon).", "searches for saddles and their ends with a learned potential, and not DFT (133 atoms): 41 s on one shared H100.", "rev-vdW-DF2 force constants of an adsorbate by finite differences in our DFT code, 7 runs (133 atoms): 1,295 to 2,651 s each on 16 vCPUs (AMD EPYC, Intel Xeon)."]}